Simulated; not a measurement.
{"formula": "TiPd6Ag", "space_group": "P4/mmm", "property": "optical response and colour of a metal", "method": {"name": "r²SCAN", "program": "dft", "known_error": "In our tests on 21 metals, its reflectance near 633 nm missed the measured one by 4 percentage points in the median, but by 19 to 28 in copper, TiN and AuAl₂, and in an earlier test by 38 in VN."}, "notes": ["The spectrum is that of independent particles, without local fields or spin–orbit coupling. The free electrons' damping isn't calculated, but taken as 0.1 eV. The transitions between bands are smeared by 0.1 eV, and their lifetimes, which would smooth peaks and dips, are left out.", "A reflectance is a flat surface's at normal incidence, and the colour is that of its mirror reflection in daylight. They and ε are means over polarisations. The film is free-standing and has that mean ε, and the sunlight is AM1.5G. The sphere is far smaller than the wavelength, and a value for a range is a mean over photon energy.", "The lowest plasmon is taken as the first energy at which ε₁ rises through zero with an ε₂ under 2, or under 5 if that zero is sharp. The strongest peak of energy loss can lie far higher. Over 8 eV ε₁ often grazes zero, so the plasmon can be many eV wide, and another zero could have counted. Its energy hasn't been tested against measurement."], "values": {"unscreened_plasma_energy_of_free_electrons_eV": 4.38, "least_unscreened_plasma_energy_over_polarisations_eV": 4.04, "polarisation_of_plasmon_and_onset": "across c", "lowest_plasmon_eV": 8.24, "interband_onset_eV": null, "reflectance_percent": {"450 nm": 67, "550 nm": 68, "633 nm": 66, "650 nm": 66}, "permittivity_at_633_nm": {"ε1": -5.5, "ε2": 40}, "interband_ε2": {"0.5 eV": 49, "0.75 eV": 55, "1 eV": 35, "1.25 eV": 31, "1.5 eV": 37, "2 eV": 38, "3 eV": 17, "5 eV": 5.5}, "plasmonic_quality_−ε1/ε2_at_633_nm": 0.14, "colour_CIELAB": {"L*": 86, "a*": -1, "b*": 1, "C*": 1}, "sunlight_absorbed_by_an_opaque_piece_percent": 35, "daylight_through_a_10_nm_film_percent": 12, "width_of_hyperbolic_range_eV": 0.0, "absorption_of_a_small_sphere_in_water_um2_per_um3": {"400 to 700 nm": 10, "700 to 1350 nm": 3.7}, "mean_interband_ε2_from_800_to_2500_nm": 40}, "structure": {"cell": {"a": 5.612, "c": 3.841}, "sites": [["Ti", "1a", 0, 0, 0], ["Pd", "2f", 0, 0.5, 0], ["Pd", "4k", 0.2428, 0.2428, 0.5], ["Ag", "1c", 0.5, 0.5, 0]], "relaxed_in": "r²SCAN", "starting_structure": "a guess, made by putting other elements into a known structure and scaling its cell"}, "ground_state": {"method": "r²SCAN", "program": "dft", "energy_above_hull_meV_per_atom": 19, "magnetic_order": "none"}, "notes_on_the_results": {"notes": ["The free electrons' plasma energy is 4.38 eV (4.5 across c and 4.0 along c). The plasmon is given for light polarised across c, where the crystal conducts best. That polarisation's ε₁ first rises through zero at 1.06 eV, but with an ε₂ of 34 that is too damped to count as a plasmon. The lowest zero that is sharp, or has little loss, is the plasmon at 8.24 eV.", "Up to 8 eV, the mean ε₂ of the transitions between bands has a local peak of 42 at 1.8 eV. For light polarised across c, the ε₂ of the transitions between bands is already over 1 at 0.3 eV, the lowest energy that is looked at, so no onset is given. A clear window, in which it stays under 1 just above the plasmon, is looked for only where the plasmon lies under 5 eV.", "At 633 nm, depending on the polarisation, it reflects 68% across c and 64% along c, a contrast of 3 points by the unrounded values.", "The absorption of a small sphere of it in water has no strong, clear peak between 0.5 and 5 eV, but rises to 96 μm² per μm³ by 5 eV. The sphere's plasmon needs ε₁ near −3.5 and a small ε₂.", "From 1.82 eV to 1.94 eV, ε₁ is negative for one polarisation and positive for another, and that is the widest of several such stretches. But to count as hyperbolic it has to be larger in size than ε₂ in both, and no such range is 0.05 eV wide. Within that stretch it comes nearest at 1.87 eV, where ε is −3.0 + 42i across c and 2.7 + 42i along c."]}, "run_times": {"this_property": ["r²SCAN single point with independent-particle optics (8 atoms, 504 k-points, 252-point k-mesh for the optics, 144 bands, k·p interpolation between the k-points): 2.9 min on 4 vCPUs (Intel Xeon)."]}}